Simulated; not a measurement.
{"formula": "MgFeCrO4", "space_group": "P4_122", "property": "effective masses", "method": {"name": "r²SCAN+U without spin–orbit coupling or phonons, as the bare bands' conductivity masses, averaged over each edge's carriers at 300 K", "program": "The DFT code and BoltzTraP2 26.3.1"}, "notes": ["A carrier's mass is the harmonic mean over directions.", "The distance to the next band is the least at one k-point, among the states within 0.1 eV of the edge.", "A density-of-states mass is that of one band with both spins which would hold as many carriers.", "The moments are held in their order, which a real crystal may have lost at 300 K. Another order, even of nearly the same energy, can halve or double a heavy mass.", "Values are capped at 50 mₑ. A heavier mass is only rough, and the interpolation's noise can make it far too light.", "These masses can depend strongly on the U, and with the same U two codes differed by a quarter in one of our tests. Real carriers in such a crystal may hop as small polarons, which are left out.", "The remaining notes are on the crystal's structure and ground state.", "In our tests on oxides, the gap in r²SCAN with a U missed measured ones by 0.5 eV on average, and was about as often too wide as too narrow.", "r²SCAN+U can choose the wrong magnetic order, or give one to a crystal that really has none."], "caution": "Some of these results are doubtful; see the notes after them.", "structure": {"cell": {"a": 5.94, "c": 8.41}, "sites": [["Mg", "4c", 0.2519, 0.2519, 0.375], ["Fe", "4a", 0, 0.2524, 0], ["Cr", "4b", 0.5, 0.2497, 0], ["O", "8d", 0.0214, 0.2536, 0.7584], ["O", "8d", 0.2544, 0.4797, 0.9869]], "relaxed_in": "r²SCAN+U (U = 2.5 eV on Fe and 1 eV on Cr)", "starting_structure": "a calculated one from the Open Quantum Materials Database"}, "values": {"electron_mass_mₑ": 32, "electron_masses_by_direction_mₑ": {"in the ab plane": "over 50", "along c": 13}, "electron_density_of_states_mass_mₑ": 17, "effective_density_of_conduction_states_at_300_K_per_cm3": 1.8e+21, "conduction_bottom_at": "M", "distance_to_the_next_conduction_band_of_its_spin_eV": 0.0, "distance_to_the_conduction_bottom_of_the_other_spin_eV": 1.99, "hole_mass_mₑ": 3.2, "hole_masses_by_direction_mₑ": {"in the ab plane": 2.4, "along c": 12}, "hole_density_of_states_mass_mₑ": 2.7, "effective_density_of_valence_states_at_300_K_per_cm3": 1.1e+20, "valence_top_at": "M", "distance_to_the_next_valence_band_of_its_spin_eV": 0.0, "distance_to_the_valence_top_of_the_other_spin_eV": 0.55}, "ground_state": {"method": "r²SCAN+U", "program": "dft", "energy_above_hull_meV_per_atom": 18, "magnetic_order": "ferrimagnetic"}, "notes_on_the_results": {"notes": ["Electrons, whose edge lies at M: 140 mₑ in the ab plane and 12.7 along c, with a harmonic mean of 32.2. Their density-of-states mass, that of one band with both spins which would hold as many carriers as all their valleys do, is 17.4 mₑ. At the edge's own wavevector, the next band of its spin lies 0.03 eV higher. Among the states within 0.1 eV of the edge, that vertical distance falls to zero. The other spin's edge lies about 1.99 eV higher.", "HSE06 puts the conduction bottom at Γ, so the electrons' masses may differ from these."], "on_the_method": {"known_error": "We have no test on magnets or on bands as narrow as its electrons' and holes', whose masses depend strongly on the functional and the U, and whose real carriers often hop as small polarons."}}, "run_times": {"this_property": ["r²SCAN+U single point with band energies, 5 runs (28 atoms, 150 k-points, spin-polarised): from 37 s (bands at 30 k-points) to 2.9 min (bands at 320 k-points) on 16 vCPUs (AMD EPYC), summing to 8.3 min.", "BoltzTraP2, band interpolation and Boltzmann transport (28 atoms, 16 bands, 228 irreducible k-points): 9 s on 4 vCPUs (AMD EPYC).", "Together these used 2.2 vCPU-hours."]}}